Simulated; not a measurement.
{"formula": "URuSn", "space_group": "P-62m", "property": "Bader charges", "method": {"name": "r²SCAN, with Bader's analysis of the density", "program": "our DFT code", "known_error": "In our tests on over 100 crystals, our DFT code's and VASP's mean charges of an element differed by 0.01 e in the median, and by about 0.3 e at most, in perchlorates, where our DFT code's match a calculation with all the electrons."}, "notes": ["Sites are numbered by element in the order of the structure's list, and are given only where an element's atoms differ by 0.05 e or more.", "A Bader charge is not an oxidation state: in a salt it's usually smaller, and in an alloy it also counts how the atoms share the space.", "Our own script averages the atoms' charges, and gives any maximum of the density on a bond between two like atoms of a non-metal or metalloid to those atoms.", "Electrons between the atoms, as in an electride, count as an atom's unless the density has a maximum there.", "The values leave out spin–orbit coupling.", "The remaining notes are on the crystal's structure and ground state.", "A partly filled 5f shell has several states in r²SCAN, and a calculation can end in one that is up to 0.1 eV per atom above the lowest, with another gap and another ranking of the magnetic orders. In our tests, r²SCAN's volumes for metals with moments on uranium ran from 4% too small to 7% too large.", "DFT can miss strong correlation in the 5f bands of uranium, so the real states at the Fermi level may be quite different.", "r²SCAN can give a metal moments that are too large, or that the real one lacks, and can choose the wrong order."], "caution": "The crystal's structure or ground state is in some doubt; see the notes after the results.", "values": {"mean_charges_e": {"U": 1.33, "Ru": -1.21, "Sn": -0.13}, "charges_of_unlike_sites_e": {"Ru1": -1.05, "Ru2": -1.29}, "mean_basin_volumes_Å3": {"U": 21.1, "Ru": 20.9, "Sn": 20.5}}, "structure": {"cell": {"a": 7.34, "c": 4.022}, "sites": [["U", "3f", 0.4183, 0, 0], ["Ru", "1a", 0, 0, 0], ["Ru", "2d", "1/3", "2/3", 0.5], ["Sn", "3g", 0.7489, 0, 0.5]], "relaxed_in": "r²SCAN", "starting_structure": "a calculated one from the Materials Project"}, "ground_state": {"method": "r²SCAN", "program": "our DFT code", "energy_above_hull_meV_per_atom": 0, "magnetic_order": "antiferromagnetic"}, "notes_on_the_results": {"notes": ["The remaining notes are on the crystal's structure and ground state.", "The ground state's moments on uranium are the spins alone, without the orbital moments that spin–orbit coupling brings. The real moments on uranium, and their order, may be quite different, and in many such metals they vanish.", "In its magnetic order, a distortion strains the crystal by up to 0.8% and shifts atoms by up to 0.04 Å, which is averaged out in the structure that is given."]}, "run_times": {"this_property": ["Our DFT code, r²SCAN single point with Bader charges (18 atoms, 245 k-points, spin-polarised): 4.3 min on 16 vCPUs (AMD EPYC)."]}}